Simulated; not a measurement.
{"reaction": "ZnMe(OEt) → ZnMe + OEt", "what": "Loss of OEt from ethoxo(methyl)zinc as a radical, in the gas", "ligands": {"Me": "methyl", "OEt": "ethoxo"}, "about": "Each species is calculated as one uncharged molecule in vacuum, in its lowest form found, whatever its form in a real solid, liquid or vapour. Molecules are chosen to fill series, and some have never been made.", "series": ["Loss of OEt from MMe(OEt) as a radical, in the gas", "Loss of X from ZnMeX as a radical, in the gas", "Loss of OEt from Zn(OEt)Z as a radical, in the gas"], "method": {"program": "The DFT code, in Gaussian basis sets, with all electrons and scalar relativity (X2C).", "structures": "Shapes, conformers and spins were searched with the learned potential OrbMol-v2. The lowest few of each spin were then relaxed in PBE0-D3(BJ), which also gave the harmonic vibrations. That used x2c-TZVPPall on C and H, and the energies' basis on other atoms.", "energies": "Single points on those structures, each with a search for lower electronic states, in x2c-TZVPPall (quadruple zeta from K on) with added diffuse functions, and with no counterpoise correction. Open shells are unrestricted, and so is a singlet where that lowers it. Each species has the spin that is lowest in ωB97M-V, which is the main method. ωB97M(2) is a double hybrid.", "CCSD(T)": "On restricted Hartree–Fock orbitals, in x2c-TZVPPall, plus MP2's change on going to x2c-QZVPPall with added diffuse functions. Hf to Hg instead have cc-pwCVTZ-PP and cc-pwCVQZ-PP, with core potentials. The valence is correlated, with any shells just under it, and the rest is frozen. It isn't extrapolated to a complete basis.", "thermal_terms": "An ideal gas at 1 bar, of rigid rotors with PBE0-D3(BJ)'s unscaled harmonic vibrations. The entropy of modes under about 100 cm⁻¹ is damped by Grimme's formula. Only one conformer counts, so entropies and free energies of floppy molecules are rough. All the methods share these terms, and the spin–orbit shift.", "charges_and_bond_orders": "Intrinsic charges and spin populations come from the DFT code's own form of intrinsic atomic orbitals, and bond orders are Wiberg–Mayer indices in similar orbitals.", "spin_orbit_coupling": "Only degenerate radicals' first-order lowering is counted, from their PBE0 orbitals, or for a free atom from the DFT code's built-in PBE atom."}, "check_against_measurements": "This reaction counts as unchecked, as the check had too few cases like it. On 36 measured main-group bond enthalpies (nearly all to H, halogens or alkyls, and none of them to Ga or In), ωB97M-V is off by a mean of 10 kJ/mol (3.1%), and passes the marks that were set beforehand.", "check_of_the_search": "Of 139 random reactions that were searched again, with 2.5 times the effort and other random starts, 0 of 263 species and 2 of 32 saddles came out over 4 kJ/mol lower. The largest fall in a barrier was 41 kJ/mol (13%). The reaction enthalpies moved by a mean of 0.1 kJ/mol (0.04%). That leaves out 1 whose repeat hadn't ended.", "doubts": ["Some of these results are doubtful; see the notes after them."], "products_less_reactants": {"enthalpy_at_298_K_kJ_per_mol": {"ωB97M-V": 358.9, "PBE0-D3(BJ)": 341.5, "r²SCAN-D4": 344.4, "ωB97M(2)": 371.4, "CCSD(T)": 384.0}, "agreement": "The 5 values agree on its sign. They span 42 kJ/mol, or 12% of ωB97M-V's.", "its_parts_kJ_per_mol": {"ωB97M-V electronic energy": 374.4, "spin–orbit shift": 0.0, "PBE0-D3(BJ) zero-point energy": -17.3, "heating to 298 K": 1.7}, "PBE0-D3(BJ)_entropy_at_298_K_J_per_mol_K": 158, "ωB97M-V_Gibbs_energy_at_1_bar_kJ_per_mol": {"298 K": 312, "500 K": 277, "700 K": 242}, "D3(BJ)_dispersion's_part_of_PBE0's_value_kJ_per_mol": 6.2}, "the_broken_bond_in_PBE0-D3(BJ)": {"ligand": "OEt", "distances_Å": {"Zn–O": 1.768}, "bond_order": 0.4, "relaxed_force_constant_N_per_m": 337, "ligand's_intrinsic_charge_e": -0.76, "ligand's_Bader_charge_e": -0.65, "electronic_energy_to_part_the_unrelaxed_fragments_kJ_per_mol": 367, "their_relaxation_afterwards_kJ_per_mol": {"the rest": -5, "the ligand": -5}}, "ceilings_on_the_rate": {"method": "A rough ceiling, as no path was searched: the equilibrium constant, times the rate at which the two products would rejoin if every collision of hard spheres 5 Å across did so, and at most kT/h. A barrier to rejoining, a change of spin or the need to line up makes the real rate lower, perhaps by powers of ten. It's the forward rate alone, in the high-pressure limit, so a small molecule at a reactor's pressure can be far slower, and a surface far faster. The rates aren't checked against measurements, and an error of 10 kJ/mol changes one 8-fold at 300 °C. The methods share their entropies, whose error can be tenfold too, and isn't in the spread.", "200 °C": {"log10_of_the_rate_per_s": {"ωB97M-V": -21.2, "PBE0-D3(BJ)": -19.3, "r²SCAN-D4": -19.6, "ωB97M(2)": -22.6, "CCSD(T)": -24.0}, "spread_across_methods_in_powers_of_ten": 4.7, "in_ωB97M-V": {"set_by": "the products' parting", "ΔH_kJ_per_mol": 358, "log10_of_the_prefactor_of_exp(−ΔH/RT)_per_s": 18.3}}, "300 °C": {"log10_of_the_rate_per_s": {"ωB97M-V": -14.3, "PBE0-D3(BJ)": -12.7, "r²SCAN-D4": -12.9, "ωB97M(2)": -15.4, "CCSD(T)": -16.5}, "spread_across_methods_in_powers_of_ten": 3.9, "in_ωB97M-V": {"set_by": "the products' parting", "ΔH_kJ_per_mol": 358, "log10_of_the_prefactor_of_exp(−ΔH/RT)_per_s": 18.3}}, "400 °C": {"log10_of_the_rate_per_s": {"ωB97M-V": -9.4, "PBE0-D3(BJ)": -8.0, "r²SCAN-D4": -8.2, "ωB97M(2)": -10.3, "CCSD(T)": -11.3}, "spread_across_methods_in_powers_of_ten": 3.3, "in_ωB97M-V": {"set_by": "the products' parting", "ΔH_kJ_per_mol": 357, "log10_of_the_prefactor_of_exp(−ΔH/RT)_per_s": 18.3}}}, "species": [{"species": "ZnMe(OEt)", "name": "ethoxo(methyl)zinc", "formula": "C3H8OZn", "spin": "singlet", "starts_relaxed": {"by the learned potential": 32, "by DFT, until clearly higher": 2}, "in_PBE0-D3(BJ)": {"bonds_to_the_centre": [{"ligand": "Me", "count": 1, "distances_Å": {"Zn–C": 1.904}, "bond_order": 0.67, "relaxed_force_constant_N_per_m": 246, "ligand's_intrinsic_charge_e": -0.52}, {"ligand": "OEt", "count": 1, "distances_Å": {"Zn–O": 1.768}, "bond_order": 0.4, "relaxed_force_constant_N_per_m": 337, "ligand's_intrinsic_charge_e": -0.76}], "angles_degrees": {"C–Zn–O": [175]}, "centre's_charge_e": {"intrinsic": 1.28, "Bader": 0.99}, "dipole_moment_D": 1.47, "highest_filled_level_eV": -7.06, "orbital_gap_eV": 6.63, "zero_point_energy_kJ_per_mol": 276.1, "entropy_at_298_K_J_per_mol_K": 375, "strongest_harmonic_infrared_bands_[cm⁻¹,km/mol]": [[656, 53], [719, 63], [1181, 202], [2984, 104], [3109, 44]], "atoms_Å": "Zn 0.000 0.000 0.000; C -1.569 -1.077 -0.049; H -1.333 -2.114 0.195; H -2.303 -0.715 0.673; H -2.025 -1.053 -1.041; C 0.490 2.860 0.996; C 1.719 2.214 0.389; O 1.529 0.887 -0.004; H 0.164 2.310 1.884; H 0.685 3.892 1.296; H -0.334 2.876 0.275; H 2.540 2.252 1.118; H 2.044 2.806 -0.478"}}, {"species": "ZnMe", "name": "methylzinc", "formula": "CH3Zn", "spin": "doublet", "⟨S²⟩_in_ωB97M-V": 0.756, "starts_relaxed": {"by the learned potential": 16, "by DFT, until clearly higher": 3}, "in_PBE0-D3(BJ)": {"bonds_to_the_centre": [{"ligand": "Me", "count": 1, "distances_Å": {"Zn–C": 2.005}, "bond_order": 0.64, "relaxed_force_constant_N_per_m": 138, "ligand's_intrinsic_charge_e": -0.57}], "centre's_charge_e": {"intrinsic": 0.57, "Bader": 0.32}, "centre's_intrinsic_spin_population": 0.57, "dipole_moment_D": 0.25, "highest_filled_level_eV": -5.12, "orbital_gap_eV": 2.98, "zero_point_energy_kJ_per_mol": 89.6, "entropy_at_298_K_J_per_mol_K": 254, "strongest_harmonic_infrared_bands_[cm⁻¹,km/mol]": [[452, 9], [1099, 5], [1432, 8], [3048, 14], [3156, 14]], "atoms_Å": "Zn 0.000 0.000 0.000; C -0.576 1.167 -1.526; H -1.552 1.592 -1.293; H -0.636 0.559 -2.429; H 0.159 1.962 -1.656"}}, {"species": "OEt", "name": "ethoxyl radical", "formula": "C2H5O", "smiles": "CC[O]", "spin": "doublet", "⟨S²⟩_in_ωB97M-V": 0.754}], "notes_on_the_results": {"doubts": ["ωB97M-V's reaction energy is 25 kJ/mol below CCSD(T)'s 400 (both electronic), so the main value is unsure."]}, "run_times": ["search over shapes, conformers and spins, with the learned potential OrbMol-v2, 3 runs (5 to 13 atoms): 18 to 37 s each on 4 vCPUs (AMD EPYC, Intel Xeon).", "PBE0-D3(BJ) relaxations and vibrations, in the DFT code, 3 runs (5 to 13 atoms): 45 to 152 s each on 4 vCPUs (AMD EPYC).", "single points in four functionals, with PBE0's charges and bond orders, in the DFT code, 3 runs (5 to 13 atoms): 31 to 108 s each on 4 vCPUs (AMD EPYC).", "CCSD(T) in a triple-zeta basis, and MP2 in a quadruple-zeta one, in the DFT code (13 atoms): 74 s on 16 vCPUs (AMD EPYC).", "CCSD(T) in a triple-zeta basis, and MP2 in a quadruple-zeta one, in the DFT code (5 atoms): 20 s on 4 vCPUs (AMD EPYC).", "CCSD(T) in a triple-zeta basis, and MP2 in a quadruple-zeta one, in the DFT code (8 atoms): 27 s on 8 vCPUs (AMD EPYC).", "PBE0-D3(BJ) single points of the two unrelaxed fragments, in the DFT code (8 atoms): 9 s on 4 vCPUs (AMD EPYC)."]}